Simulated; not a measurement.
{"formula": "Yb7Ni4InGe12", "space_group": "P4/m", "property": "plasma frequency and Fermi velocity", "method": {"name": "r²SCAN", "program": "The DFT code and BoltzTraP2 26.3.1", "known_error": "In our tests on 28 metals, its plasma frequencies missed the measured ones by 13% in the median and were mostly too high, most of all in the magnets Fe and FeSn, at 1.7 and 2.6 times the measured."}, "notes": ["BoltzTraP2 interpolated the bands from 1287 irreducible k-points. The sums over the Fermi surface are at 300 K, without spin–orbit coupling. The plasma frequency is Drude's, unscreened. All electrons are taken to have one mean free path λ, which isn't calculated. Correlations that make electrons heavier are left out.", "These are the figures of the magnetic order that is given, and can change much with that order.", "The remaining notes are on the crystal's structure and ground state.", "r²SCAN binds trivalent Yb too weakly, by about 0.6 eV for each Yb atom beyond its usual error, and divalent YbCl₂ by 0.4, in our tests against measurement. It also puts Yb's filled 4f levels too high, which narrows the gap of a compound of divalent Yb or closes it."], "caution": "The crystal's structure or ground state is in some doubt; see the notes after the results.", "structure": {"cell": {"a": 10.333, "c": 4.189}, "sites": [["Yb", "1a", 0, 0, 0], ["Yb", "2f", 0, 0.5, 0.5], ["Yb", "4k", 0.3234, 0.3269, 0.5], ["Ni", "4j", 0.1152, 0.723, 0], ["In", "1c", 0.5, 0.5, 0], ["Ge", "4j", 0.1151, 0.288, 0], ["Ge", "4j", 0.2123, 0.5127, 0], ["Ge", "4k", 0.0596, 0.8052, 0.5]], "relaxed_in": "r²SCAN", "starting_structure": "a measured one from the Crystallography Open Database"}, "values": {"plasma_frequency_eV": 2.38, "rms_fermi_velocity_1e5_m_per_s": 2.11, "resistivity_times_mean_free_path_1e-16_ohm_m2": 21.4, "lowest_plasma_frequency_eV": 1.66, "highest_plasma_frequency_eV": 3.38, "resistivity_times_mean_free_path_along_best_axis_1e-16_ohm_m2": 11.7, "resistivity_times_mean_free_path_along_worst_axis_1e-16_ohm_m2": 36.6, "spin_polarisation_of_current_percent": 6}, "ground_state": {"method": "r²SCAN", "program": "dft", "energy_above_hull_meV_per_atom": 13, "magnetic_order": "ferromagnetic", "kind_of_order_is_decided_in_this_method": false}, "notes_on_the_results": {"notes": ["The plasma frequency is 1.66 eV in the ab plane and 3.38 along c, with a root mean square of 2.38.", "The resistivity times λ is 36.6 × 10⁻¹⁶ Ω m² in the ab plane and 11.7 along c, with a harmonic mean of 21.4.", "The mean plasma frequency is 1.73 eV for the majority spin and 1.63 eV for the minority spin, which add in squares. In these sums the two spins have 0.42 and 0.49 states per eV and atom, with root-mean-square velocities of 2.26 and 1.98 × 10⁵ m/s. With one relaxation time, the current's spin polarisation is 6%, in favour of the majority spin.", "The remaining notes are on the crystal's structure and ground state.", "The magnetic order is undecided, since the lowest states are too close to rank with confidence. DFT often gives a metal weak moments that the real one lacks, so this one's may not be real."]}, "run_times": {"this_property": ["r²SCAN single point with band energies, 19 runs (24 atoms, 192 k-points, spin-polarised): from 83 s (bands at 77 k-points) to 6.8 min (bands at 231 k-points) on 16 vCPUs, summing to 52 min.", "BoltzTraP2, band interpolation and Boltzmann transport, 5 runs (24 atoms, 102 bands): from 13 s (36 irreducible k-points) to 31 s (1,287 irreducible k-points) on 4 vCPUs (Intel Xeon), summing to 87 s.", "Together these used 14 vCPU-hours."]}}